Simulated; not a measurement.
{"formula": "ScCoB", "space_group": "Pnma", "property": "electric field gradients and quadrupole couplings", "method": {"name": "r²SCAN", "program": "dft", "known_error": "In our tests on 74 crystals, 83 quadrupole couplings of various elements lay typically 10% from the measured ones, and within 25% four times in five, though small ones can be far off."}, "notes": ["The gradients are for atoms at rest. Vzz is the tensor's principal value of largest size. A coupling is the size of eQVzz/h, for the isotope's tabulated quadrupole moment Q (Stone, IAEA, INDC(NDS)-0833, 2021).", "The remaining notes are on the crystal's structure and ground state.", "r²SCAN puts the magnetic metals Cr, Fe and Co too low in energy beside many of their compounds, so one that has been made can seem unstable, most of all where that element is among its competing phases."], "caution": "Some of these results are doubtful; see the notes after them.", "structure": {"cell": {"a": 6.017, "b": 3.353, "c": 7.105}, "sites": [["Sc", "4c", 0.0264, 0.25, 0.1852], ["Co", "4c", 0.1473, 0.25, 0.5484], ["B", "4c", 0.2996, 0.25, 0.9068]], "relaxed_in": "r²SCAN", "starting_structure": "a calculated one from the Open Quantum Materials Database"}, "values": {"sites": {"Sc": {"Vzz_1e21_V_per_m2": -1.39, "asymmetry": 0.14, "isotope": "45Sc", "quadrupole_coupling_size_MHz": 7.41, "highest_NQR_line_MHz": 1.58}, "Co": {"Vzz_1e21_V_per_m2": -2.64, "asymmetry": 0.17, "isotope": "59Co", "quadrupole_coupling_size_MHz": 26.8, "highest_NQR_line_MHz": 5.73}, "B": {"Vzz_1e21_V_per_m2": -0.57, "asymmetry": 0.63, "Vzz_axis": "along b", "isotope": "11B", "quadrupole_coupling_size_MHz": 0.563, "highest_NQR_line_MHz": 0.299}}}, "ground_state": {"method": "r²SCAN", "program": "dft", "energy_above_hull_meV_per_atom": 128, "magnetic_order": "none"}, "notes_on_the_results": {"notes": ["By Löwdin's projections, B's p orbital along the axis of Vzz holds 0.95 electrons, and the two across it 0.95 each on average. These counts move charge from anions to cations, so they compare only between sites with like neighbours, and to about 0.03 electron. In our tests an imbalance of under 0.2 electron followed the gradient poorly.", "At Sc and Co, a coarser mesh of k-points may change the gradient by up to a quarter, or by 0.04 × 10²¹ V/m² where it is small."]}, "run_times": {"this_property": ["r²SCAN single point with electric field gradients (12 atoms, 1,344 k-points): 13 s on 16 vCPUs (AMD EPYC).", "r²SCAN single point with electric field gradients (12 atoms, 600 k-points): 47 s on 4 vCPUs (Intel Xeon).", "r²SCAN single point (12 atoms, 600 k-points): 68 s on 4 vCPUs (Intel Xeon).", "Together these used 11 vCPU-minutes."]}}